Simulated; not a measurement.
{"formula": "Ta3N5", "space_group": "Cmcm", "property": "relaxed structure and ground state", "method": {"name": "r²SCANh", "program": "dft", "in_general": "The crystal is relaxed with density functional theory in a plane-wave PAW code, using r²SCANh, a hybrid of r²SCAN with a tenth of exact exchange, with spin. DFT starts from a learned potential's guess (PET-MAD or PET-OMat) where that lies near the starting structure, and from the starting structure too where the guess goes far. A few collinear magnetic orders are tried wherever a moment survives, and the relaxation keeps the starting symmetry unless such an order lowers it. All this is at 0 K, for perfectly ordered crystals, without zero-point energy, spin–orbit coupling, a Hubbard U or long-range dispersion forces. Here r²SCAN relaxes each crystal first and searches its magnetic orders. r²SCANh then relaxes it again on a coarser k-mesh, and its energy is corrected to the usual mesh by the change that r²SCAN shows between the two. That leaves an error of about 2 meV per atom in an insulator, and up to 20 in a metal. Where both functionals give a crystal no moments and a gap of over 0.15 eV, and r²SCAN shows that the coarser mesh displaces its structure, that is corrected in the same way."}, "structure": {"cell": {"a": 3.863, "b": 10.246, "c": 10.281}, "sites": [["Ta", "4c", 0, 0.1964, 0.25], ["Ta", "8f", 0, 0.1334, 0.5601], ["N", "4c", 0, 0.763, 0.25], ["N", "8f", 0, 0.0469, 0.1185], ["N", "8f", 0, 0.3075, 0.0742]], "relaxed_in": "r²SCANh", "starting_structure": "a measured one from the Crystallography Open Database", "before_relaxation": {"space_group": "Cmcm", "cell": {"a": 3.886, "b": 10.212, "c": 10.262}, "sites": [["Ta", "4c", 0, 0.1971, 0.25], ["Ta", "8f", 0, 0.1346, 0.5591], ["N", "4c", 0, 0.7632, 0.25], ["N", "8f", 0, 0.047, 0.1195], ["N", "8f", 0, 0.3086, 0.0738]]}}, "values": {"volume_Å3_per_atom": 12.72, "density_g_per_cm3": 10.0, "formation_energy_eV_per_atom": -1.29, "band_gap_eV": 2.23, "least_direct_gap_eV": 2.46, "magnetic_order": "none"}, "measured": ["Measured at 16 K: a = 3.886 Å, b = 10.212 Å and c = 10.262 Å (Acta Crystallographica C 47, 2291, 1991; COD 1005006). The relaxed volume is 0.1% smaller. In the measured cell, the relaxed fractional coordinates put every atom within 0.02 Å of its measured place."], "notes_on_the_results": {"notes": ["Relaxed Ta₃N₅: space group Cmcm, 16 atoms in the primitive cell, 12.72 Å³ per atom, 10.00 g/cm³", "Neighbours: Ta1 has 6 N (2 at 2.04, 2 at 2.05 and 2 at 2.14 Å) and 6 Ta at 3.25 Å. Ta2 has 6 N at 1.94 to 2.26 Å and 6 Ta (1 at 3.00, 3 at 3.25 and 2 at 3.31 Å). N1 has 4 Ta (2 at 2.05 and 2 at 2.22 Å). N2 has 3 Ta (1 at 1.94 and 2 at 2.04 Å). N3 has 4 Ta (2 at 2.03, 1 at 2.14 and 1 at 2.26 Å).", "Formation energy: −1.290 eV per atom, from bcc Ta (space group Im-3m) and N₂ molecules.", "Magnetism: no moments.", "r²SCAN had relaxed the crystal to 12.78 Å³ per atom.", "Band gap (r²SCANh): 2.23 eV, indirect, from a point near k = (0.29, 0, 0) to the zone-boundary point k = (0, 1, 0). The least direct gap is 2.46 eV, at a point near k = (0, 0.5, 0). On this structure r²SCAN's gap is 1.60 eV, and its least direct gap is 1.85 eV. Here k is in the reciprocal axes of the conventional cell."]}, "run_times": {"this_calculation": ["r²SCAN single point, 4 runs (16 atoms): from 8 s (48 k-points, spin-polarised) to 12 s (180 k-points) on 4 vCPUs (Intel Xeon), summing to 40 s.", "r²SCAN relaxation (16 atoms, 48 k-points, 7 steps): 10 s on 4 vCPUs (AMD EPYC 9R45).", "r²SCANh relaxation (16 atoms, 24 k-points, 6 steps): 24 s on 16 vCPUs (Intel Xeon Platinum 8488C).", "r²SCAN single point with band energies, 3 runs (16 atoms, 48 k-points): from 7 s (bands at 19 k-points) to 17 s (bands at 82 k-points) on 4 vCPUs (Intel Xeon), summing to 33 s.", "r²SCANh single point with band energies (16 atoms, 81 k-points, bands at 7 k-points): 22 s on 16 vCPUs (AMD EPYC).", "Together these used 18 vCPU-minutes."]}}